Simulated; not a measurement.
{"formula": "Sr3Pt8Ga", "space_group": "R3m", "property": "optical response and colour of a metal", "method": {"name": "r²SCAN", "program": "dft", "known_error": "In our tests on 21 metals, its reflectance near 633 nm missed the measured one by 4 percentage points in the median, but by 19 to 28 in copper, TiN and AuAl₂, and in an earlier test by 38 in VN."}, "notes": ["The spectrum is that of independent particles, without local fields or spin–orbit coupling. The free electrons' damping isn't calculated, but taken as 0.1 eV. The transitions between bands are smeared by 0.1 eV, and their lifetimes, which would smooth peaks and dips, are left out.", "A reflectance is a flat surface's at normal incidence, and the colour is that of its mirror reflection in daylight. They and ε are means over polarisations. The film is free-standing and has that mean ε, and the sunlight is AM1.5G. The sphere is far smaller than the wavelength, and a value for a range is a mean over photon energy.", "The lowest plasmon is taken as the first energy at which ε₁ rises through zero with an ε₂ under 2, or under 5 if that zero is sharp."], "caution": "The crystal's structure or ground state is in some doubt; see the notes after the results.", "values": {"unscreened_plasma_energy_of_free_electrons_eV": 3.62, "least_unscreened_plasma_energy_over_polarisations_eV": 3.37, "polarisation_of_plasmon_and_onset": "none, as they are those of the mean ε", "lowest_plasmon_eV": null, "interband_onset_eV": null, "reflectance_percent": {"450 nm": 52, "550 nm": 56, "633 nm": 55, "650 nm": 55}, "permittivity_at_633_nm": {"ε1": 0.78, "ε2": 23}, "interband_ε2": {"0.5 eV": 58, "0.75 eV": 33, "1 eV": 25, "1.25 eV": 28, "1.5 eV": 24, "2 eV": 22, "3 eV": 14, "5 eV": 6.3}, "colour_CIELAB": {"L*": 79, "a*": -1, "b*": 3, "C*": 3}, "sunlight_absorbed_by_an_opaque_piece_percent": 43, "daylight_through_a_10_nm_film_percent": 22, "width_of_hyperbolic_range_eV": 0.0, "absorption_of_a_small_sphere_in_water_um2_per_um3": {"400 to 700 nm": 15, "700 to 1350 nm": 5.4}, "mean_interband_ε2_from_800_to_2500_nm": 31}, "structure": {"cell": {"a": 5.503, "c": 26.682}, "sites": [["Sr", "3a", 0, 0, 0], ["Sr", "3a", 0, 0, 0.1298], ["Sr", "3a", 0, 0, 0.5154], ["Pt", "3a", 0, 0, 0.3152], ["Pt", "3a", 0, 0, 0.8169], ["Pt", "9b", 0.1664, 0.8336, 0.3995], ["Pt", "9b", 0.1664, 0.8336, 0.9006], ["Ga", "3a", 0, 0, 0.6533]], "relaxed_in": "r²SCAN", "starting_structure": "a guess, made by putting other elements into a known structure and scaling its cell"}, "ground_state": {"method": "r²SCAN", "program": "dft", "energy_above_hull_meV_per_atom": 70, "magnetic_order": "none"}, "notes_on_the_results": {"notes": ["The free electrons' plasma energy is 3.62 eV (3.7 across c and 3.4 along c). The mean ε₁ first rises through zero at 1.00 eV, but with an ε₂ of 27 that is too damped to count as a plasmon. The mean ε has no plasmon up to 24 eV.", "The mean ε₂ of the transitions between bands is already over 1 at 0.3 eV, the lowest energy that is looked at, so no onset is given.", "The absorption of a small sphere of it in water has no strong, clear peak between 0.5 and 5 eV, but rises to 72 μm² per μm³ by 5 eV. The sphere's plasmon needs ε₁ near −3.5 and a small ε₂.", "From 2.03 eV to 2.19 eV, ε₁ is negative for one polarisation and positive for another, and that is the widest of several such stretches. But to count as hyperbolic it has to be larger in size than ε₂ in both, and no such range is 0.05 eV wide. Within that stretch it comes nearest at 2.12 eV, where ε is −0.65 + 22i across c and 0.57 + 21i along c.", "The remaining notes are on the crystal's structure and ground state.", "The crystal's relaxation moved far from the starting structure."]}, "run_times": {"this_property": ["r²SCAN single point with independent-particle optics (12 atoms, 256 k-points, 218 bands, k·p interpolation between the k-points): 3.8 min on 4 vCPUs (Intel Xeon)."]}}